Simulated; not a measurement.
{"formula": "BaSrSb3", "space_group": "Pnna", "property": "electric field gradients and quadrupole couplings", "method": {"name": "r²SCAN+rVV10", "program": "dft", "known_error": "In our tests on 74 crystals, 83 quadrupole couplings of various elements lay typically 10% from the measured ones, and within 25% four times in five, though small ones can be far off."}, "notes": ["The gradients are for atoms at rest. Vzz is the tensor's principal value of largest size. A coupling is the size of eQVzz/h, for the isotope's tabulated quadrupole moment Q (Stone, IAEA, INDC(NDS)-0833, 2021). A site's number counts its element's sites in the structure's order.", "Spin–orbit coupling is left out, which can move the gradients at and beside Sb. In our tests it moved some heavy elements' by next to nothing, and Bi's in Bi₂Se₃ by over half."], "caution": "Some of these results are doubtful; see the notes after them.", "values": {"sites": {"Ba": {"Vzz_1e21_V_per_m2": 1.01, "asymmetry": 0.73, "isotope": "137Ba", "quadrupole_coupling_size_MHz": 5.76, "highest_NQR_line_MHz": 3.12}, "Sr": {"Vzz_1e21_V_per_m2": 2.32, "asymmetry": 0.28, "isotope": "87Sr", "quadrupole_coupling_size_MHz": 17.1, "highest_NQR_line_MHz": 2.83}, "Sb1": {"Vzz_1e21_V_per_m2": 38.7, "asymmetry": 0.81, "Vzz_axis": "at 25° to its shortest bond (to Sb)", "isotope": "121Sb", "quadrupole_coupling_size_MHz": 508, "highest_NQR_line_MHz": 139}, "Sb2": {"Vzz_1e21_V_per_m2": -43.6, "asymmetry": 0.14, "Vzz_axis": "at 88° to its shortest bond (to Sb)", "isotope": "121Sb", "quadrupole_coupling_size_MHz": 572, "highest_NQR_line_MHz": 171}}}, "structure": {"cell": {"a": 15.298, "b": 6.782, "c": 6.686}, "sites": [["Ba", "4c", 0.25, 0, 0.0343], ["Sr", "4d", 0.5, 0.25, 0.25], ["Sb", "4d", 0.0711, 0.25, 0.25], ["Sb", "8e", 0.156, 0.5404, 0.9492]], "relaxed_in": "r²SCAN+rVV10", "starting_structure": "a calculated one from the Alexandria database"}, "ground_state": {"method": "r²SCAN+rVV10", "program": "dft", "energy_above_hull_meV_per_atom": 38, "magnetic_order": "none"}, "notes_on_the_results": {"notes": ["By Löwdin's projections, Sb1's p orbital along the axis of Vzz holds 0.92 electrons, and the two across it 1.33 each on average; Sb2's p orbital along the axis of Vzz holds 1.45 electrons, and the two across it 1.01 each on average. These counts move charge from anions to cations, so they compare only between sites with like neighbours, and to about 0.03 electron. In our tests such counts followed large changes of a gradient, but not always those of about 10%.", "At Ba and Sr, a coarser mesh of k-points may change the gradient by up to a quarter, or by 0.04 × 10²¹ V/m² where it is small.", "Where the asymmetry is near 1, Vzz's sign and axis say little."]}, "run_times": {"this_property": ["r²SCAN+rVV10 single point with electric field gradients, 2 runs (20 atoms): 31 s (144 k-points) and 56 s (294 k-points) on 16 vCPUs (Intel Xeon).", "r²SCAN+rVV10 single point (20 atoms, 144 k-points): 52 s on 16 vCPUs (Intel Xeon).", "Together these used 37 vCPU-minutes."]}}